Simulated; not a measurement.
{"formula": "CaYAsSe", "space_group": "R3m", "property": "refractive index and optical absorption", "method": {"name": "r²SCAN+rVV10 by independent particles, moved to HSE06's gap, without excitons, local fields, phonons or spin–orbit coupling", "program": "dft", "known_error": "In our tests on 54 crystals with direct gaps over 1.2 eV, it missed the refractive index measured below the gap by 3% on average, while Abbe numbers were about a quarter too high, and absorption near the edge was often only half the measured."}, "notes": ["The onsets share the error of HSE06's gap. In our tests on 150 semiconductors to which it gave 1 to 4 eV, HSE06 missed the measured gap by 0.3 eV on average, and was up to about 1 eV too narrow in ionic ones.", "Coordinates of k are in the reciprocal axes of the conventional cell."], "caution": "Some of these results are doubtful; see the notes after them.", "values": {"refractive_index_at_long_wavelengths": 2.85, "electronic_permittivity": 8.1, "refractive_index_at_589_nm": 3.53, "refractive_index_at_589_nm_by_polarisation": {"across c": 3.62, "along c": 3.35}, "birefringence_at_long_wavelengths": 0.108, "birefringence_at_589_nm": 0.267, "abbe_number": null, "onset_of_direct_absorption_at_1_per_μm_eV": 1.93, "onset_above_band_gap_eV": 0.86, "onset_of_direct_absorption_at_10_per_μm_eV": 2.21, "direct_absorption_at_589_nm_per_μm": 6.6, "efficiency_of_an_ideal_solar_cell_0.5_μm_thick_by_direct_absorption_percent": 11.0}, "structure": {"cell": {"a": 4.145, "c": 20.466}, "sites": [["Ca", "3a", 0, 0, 0], ["Y", "3a", 0, 0, 0.4921], ["As", "3a", 0, 0, 0.7506], ["Se", "3a", 0, 0, 0.2446]], "relaxed_in": "r²SCAN+rVV10", "starting_structure": "a calculated one from the Alexandria database"}, "ground_state": {"method": "r²SCAN+rVV10", "program": "dft", "energy_above_hull_meV_per_atom": 79, "magnetic_order": "none"}, "notes_on_the_results": {"notes": ["Every transition is moved up by 0.38 eV, which makes the least direct gap 1.93 eV, as in HSE06. The band gap in HSE06 is 1.07 eV, and without phonons nothing is absorbed between the two.", "The transition across r²SCAN+rVV10's least direct gap, at the zone-boundary point k = (0, 0.5, 1), is allowed: its Kane energy 2|p|²/m is 1.52 eV, as a mean over polarisations (2.3 across c and 0.00 along c).", "Some polarisation reaches 1 per μm at 1.93 eV, and at 2.16 eV all of them do, a spread of 0.22 eV. By axis, it is first reached at 1.93 eV across c and 2.16 eV along c.", "Up to 9 eV, the mean ε₂, smoothed by 0.1 eV, has peaks of 8.9 at 3.2 eV and 8.6 at 6.2 eV.", "Light of 589 nm lies above the direct gap, so the index there is the real part of a complex one, which we haven't tested and which can change fast with the wavelength. The mean index rises by 0.1124 from 656 to 486 nm, for an Abbe number of 22.5, which doesn't count, since the crystal absorbs at or near those wavelengths.", "Sunlight (AM1.5G) offers 44.8 mA/cm² above the band gap of 1.07 eV, of which a film 500 nm thick on a mirror, with no reflection at its front, absorbs 15.9 by direct transitions. With only the radiative loss of a perfect absorber with that gap, a film's efficiency would be 11.0%. With so indirect a gap a real film also absorbs with a phonon's help, as silicon does, and could be far more efficient.", "Spin–orbit coupling, which is left out, narrows the band gap by 0.11 eV, but hardly changes the least direct one.", "The remaining notes are on the crystal's structure and ground state.", "At its size, the gap in r²SCAN+rVV10 is typically 20 to 40% too narrow, by our tests, and can be under half the real one."]}, "run_times": {"this_property": ["HSE06 single point with band energies (4 atoms, 196 k-points, bands at 1 k-point): 37 s on 16 vCPUs (AMD EPYC).", "r²SCAN+rVV10 single point with independent-particle optics, 2 runs (4 atoms, 392 k-points): 22 s (1 k-point for the optics, 18 empty bands) and 2.1 min (30 empty bands, k·p interpolation between the k-points) on 4 vCPUs (AMD EPYC).", "Together these used 20 vCPU-minutes."]}}